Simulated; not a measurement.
{"material": "Nb₃Os on ZnO(10-10)", "family": "contacts to zinc oxide and gallium oxide", "design": {"semiconductor": "ZnO", "face": "(10-10)", "contact": "Nb3Os"}, "name": "Nb₃Os on ZnO(10-10)", "semiconductor": "ZnO", "semiconductor_face": "(10-10)", "contact": "Nb3Os", "contact_structure": "relaxed from COD 1523064", "contact_space_group": "Pm-3n", "spin": "none, so any magnetic order is left out", "terminating_element": null, "segregated_element": null, "method": "Periodic cells of alternating semiconductor and contact, each with two interfaces and its own orientation of the contact, which takes the strain. The learned potential PET-MAD chose each cell's endings and arrangement. Our DFT code then relaxed all but the semiconductor's middle in r²SCAN (PAW, 480 eV). A barrier joins r²SCAN's Fermi level to the bulk's HSE06 band edges through the electrostatic potential in that middle, with spin–orbit coupling in the valence edge. It and the interface energy are means of the cell's two interfaces. The interface energy is against the bulk semiconductor and the strained contact, whose strain energy is the learned potential's, at the chemical potentials given, which are in the middle of any range that is left free, and against the pure element for any added atoms. That with no reservoir has each cell at the potentials that favour it least, of those that the two crystals allow. A relaxation has settled once its forces are under 0.12 eV/Å and the next step promises under 0.03 eV, or once they are under 0.35 eV/Å and two steps have gained under 0.03 eV.", "check_against_measurements": {"summary": "This method failed its comparison with measurements on such contacts. Against published electron barriers of 28 contacts on ZnO and β-Ga₂O₃, it was 0.57 eV off (root mean square), and 0.28 eV too low on average. The difference between two contacts was 0.75 eV off, which is worse than the 0.25 eV of predicting none, as it makes barriers vary with the metal far more than measured ones do. Compounds and interface energies are unchecked. That comparison came before the search was made to favour stoichiometric faces, and a rerun of most of its cases was still worse than predicting none. The calculated gaps of ZnO and β-Ga₂O₃ are only 2.50 and 4.19 eV, against a measured 3.35 (as quoted in Allen's thesis, University of Canterbury, 2008) and 4.88 (as quoted by Mock et al., Physical Review B 96, 245205, 2017), so hole barriers are probably too low. So these values are this method's, and aren't known to be a real contact's.", "properties": {}}, "notes": ["with one cell, the barrier is that of the arrangement found, and another search could give a different one", "every interface is clean and at 0 K; the search lets the outer 3 to 4 Å of each crystal mix, which for a reactive metal can take up most or all of the contact, as that may be only 11 Å thick", "the search is short and can miss the lowest arrangement, and the barriers have no image lowering or band bending", "the k-mesh is shifted to leave out the zone's centre, so states at a band's very edge aren't sampled; a negative barrier means that the Fermi level lies in the band, and its size is rough", "VASP supplied the band edges' small steps from the k-mesh to the true extrema, and the spin–orbit shift", "in choosing the cells, any more or less O than a stoichiometric face has was priced at whichever end of the semiconductor's range of chemical potentials favours it least"], "caution": "Some of these results are doubtful; see the notes after them.", "electron_barrier_eV": 0.02, "hole_barrier_eV": 2.48, "hse06_band_gap_eV": 2.5, "interface_energy_J_per_m2": 0.23, "interface_energy_with_no_reservoir_J_per_m2": 1.07, "values_are": "means over the cells", "cells_without_a_result": 0, "barrier_standard_error_eV": 0.27, "barrier_standard_error_is": "from the 0.27 eV by which such a contact's cells usually scatter", "chemical_potentials_against_the_elements_eV": {"Zn": -1.64, "O": -1.64, "Nb": -0.2, "Os": -0.61}, "cells": [{"contact_face": "(100)", "contact_strains_percent": [1.5, -5.6], "area_angstrom2": 50.8, "formula": "Nb32O54Os10Zn51", "electron_barrier_eV": 0.02, "hole_barrier_eV": 2.48, "interface_energy_J_per_m2": 0.23, "rough_electron_barriers_at_the_semiconductors_upper_and_lower_faces_from_the_field_in_its_middle_eV": [0.22, -0.19], "k_mesh": [6, 4, 1], "largest_force_eV_per_angstrom": 0.065, "relaxation_settled": true, "thickest_mixed_layer_angstrom": 0.1, "contact_atoms": 42, "contact_atoms_over_3.6_angstrom_from_the_semiconductors": 23, "structure_from_the_learned_potential": {"lattice_angstrom": [[0.0, 5.226, 0.0], [-9.716, 0.0, 0.0], [-3.837, -0.24, 38.287]], "species": ["Nb", "Nb", "Nb", "Nb", "Os", "Os", "Nb", "Nb", "Nb", "Nb", "O", "O", "Zn", "Zn", "Zn", "O", "O", "Zn", "Zn", "O", "O", "Zn", "O", "Zn", "O", "Zn", "Zn", "O", "Zn", "O", "O", "Zn", "O", "Zn", "O", "O", "O", "Zn", "Zn", "Zn", "Zn", "O", "Zn", "O", "Zn", "O", "Zn", "O", "Zn", "O", "Zn", "O", "Zn", "O", "Zn", "O", "Zn", "O", "Zn", "O", "Zn", "O", "Zn", "O", "Zn", "O", "Zn", "O", "Zn", "O", "Zn", "O", "Zn", "O", "Zn", "O", "Zn", "O", "Zn", "O", "Zn", "O", "Zn", "O", "Zn", "O", "Zn", "O", "Zn", "Zn", "Zn", "O", "O", "O", "O", "Zn", "O", "Zn", "Zn", "O", "Zn", "O", "Zn", "O", "O", "Zn", "Zn", "Zn", "O", "O", "Zn", "Nb", "O", "O", "O", "O", "Nb", "Nb", "Os", "Os", "Nb", "Nb", "Nb", "Nb", "Nb", "Nb", "Nb", "Os", "Os", "Nb", "Nb", "Nb", "Nb", "Os", "Os", "Nb", "Nb", "Nb", "Nb", "Nb", "Nb", "Nb", "Nb", "Os", "Os", "Nb", "Nb"], "cartesian_positions_angstrom": [[-7.857, 0.144, -15.729], [-2.941, 0.123, -15.675], [-5.388, 4.021, -14.68], [-5.414, 1.42, -14.648], [-7.792, 2.756, -14.503], [-3.035, 2.729, -14.321], [-0.522, 1.412, -14.305], [-0.493, 4.052, -14.297], [-3.166, 0.131, -13.12], [-7.481, 0.117, -13.039], [-5.427, 0.059, -12.898], [-1.254, 0.114, -12.57], [-4.457, 2.717, -12.203], [-1.723, 2.758, -12.133], [-8.57, 2.766, -12.077], [-8.529, 0.796, -11.652], [-4.867, 3.167, -10.363], [-1.54, 5.172, -10.35], [-4.818, 5.141, -10.294], [-1.607, 3.182, -10.268], [-8.158, 3.216, -10.21], [-8.141, 5.151, -9.943], [-3.193, 0.571, -9.436], [-6.491, 2.549, -9.382], [-6.396, 0.568, -9.37], [-3.246, 2.551, -9.334], [-0.035, 2.534, -9.24], [-0.102, 0.574, -9.212], [-3.228, 5.196, -7.488], [-6.473, 3.198, -7.53], [-3.248, 3.214, -7.516], [-6.448, 5.176, -7.432], [-0.009, 3.204, -7.421], [-0.032, 5.172, -7.331], [-8.073, 0.598, -6.551], [-4.835, 0.609, -6.563], [-1.665, 0.615, -6.515], [-4.863, 2.59, -6.539], [-8.074, 2.582, -6.524], [-1.652, 2.588, -6.507], [-4.855, 0.003, -4.655], [-4.86, 3.246, -4.701], [-1.626, -0.004, -4.627], [-1.622, 3.248, -4.676], [-8.093, -0.003, -4.642], [-8.094, 3.244, -4.688], [-6.478, 2.62, -3.74], [-6.478, 0.64, -3.74], [-3.239, 2.62, -3.74], [-3.239, 0.64, -3.74], [0.0, 2.62, -3.74], [0.0, 0.64, -3.74], [-3.239, 0.008, -1.87], [-3.239, 3.253, -1.87], [0.0, 0.008, -1.87], [0.0, 3.253, -1.87], [-6.478, 0.008, -1.87], [-6.478, 3.253, -1.87], [-4.858, 2.62, -0.935], [-4.858, 0.64, -0.935], [-1.619, 2.62, -0.935], [-1.619, 0.64, -0.935], [-8.097, 2.62, -0.935], [-8.097, 0.64, -0.935], [-1.619, 0.008, 0.935], [-1.619, 3.253, 0.935], [-8.097, 0.008, 0.935], [-8.097, 3.253, 0.935], [-4.858, 0.008, 0.935], [-4.858, 3.253, 0.935], [-3.239, 2.62, 1.87], [-3.239, 0.64, 1.87], [0.0, 2.62, 1.87], [0.0, 0.64, 1.87], [-6.478, 2.62, 1.87], [-6.478, 0.64, 1.87], [0.0, 0.008, 3.74], [0.0, 3.253, 3.74], [-6.478, 0.008, 3.74], [-6.478, 3.253, 3.74], [-3.239, 0.008, 3.74], [-3.239, 3.253, 3.74], [-1.618, 2.621, 4.683], [-1.61, 0.632, 4.708], [-8.106, 2.617, 4.664], [-8.108, 0.635, 4.679], [-4.851, 2.626, 4.642], [-4.857, 0.656, 4.616], [-4.82, 5.225, 6.439], [-8.172, 5.222, 6.535], [-1.57, 5.234, 6.584], [-4.81, 3.251, 6.518], [-8.169, 3.236, 6.558], [-1.596, 3.245, 6.576], [-6.489, 0.655, 7.285], [-6.48, 2.632, 7.327], [-3.237, 0.636, 7.4], [-3.207, 2.615, 7.496], [-0.037, 2.6, 7.568], [-9.695, 0.608, 7.65], [-6.123, 0.071, 9.079], [-6.385, 3.311, 9.202], [-3.582, 5.211, 9.242], [-3.286, 3.236, 9.416], [-0.07, 3.205, 9.498], [-9.669, 5.212, 9.537], [-4.889, 2.193, 9.932], [-8.013, 2.647, 10.066], [-1.895, 0.626, 10.104], [-7.747, 0.691, 10.255], [-1.726, 2.626, 10.588], [-6.491, 0.123, 11.786], [-7.628, 3.641, 11.788], [-0.058, 5.246, 11.803], [-4.37, 5.027, 11.845], [-5.242, 2.287, 12.014], [-2.046, 5.222, 12.009], [-9.164, 3.832, 13.251], [-6.85, 2.458, 13.347], [-1.932, 2.546, 13.354], [-4.334, 3.743, 13.451], [-9.294, 1.177, 13.443], [-4.31, 1.128, 13.518], [-6.783, 5.147, 14.628], [-1.934, 5.096, 14.74], [-0.727, 2.508, 15.961], [-5.589, 2.496, 16.02], [-9.22, 5.105, 15.961], [-4.381, 5.087, 16.042], [-3.156, 2.486, 16.065], [-8.018, 2.522, 15.946], [-1.951, 5.108, 17.322], [-6.814, 5.121, 17.264], [-1.952, 2.496, 18.615], [-6.802, 2.498, 18.613], [-9.228, 1.194, 18.574], [-4.395, 1.196, 18.668], [-9.228, 3.81, 18.579], [-4.395, 3.804, 18.662], [-1.97, 5.113, 19.937], [-6.785, 5.107, 19.951], [-0.735, 2.498, 21.138], [-5.582, 2.498, 21.396], [-9.234, 5.108, 21.155], [-4.379, 5.111, 21.311], [-3.168, 2.505, 21.312], [-7.999, 2.488, 21.15]]}, "structure_relaxed_in_r2scan": {"lattice_angstrom": [[0.0, 5.226, 0.0], [-9.716, 0.0, 0.0], [-3.732, -0.095, 38.33]], "species": ["Nb", "Nb", "Nb", "Nb", "Os", "Os", "Nb", "Nb", "Nb", "Nb", "O", "O", "Zn", "Zn", "Zn", "O", "O", "Zn", "Zn", "O", "O", "Zn", "O", "Zn", "O", "Zn", "Zn", "O", "Zn", "O", "O", "Zn", "O", "Zn", "O", "O", "O", "Zn", "Zn", "Zn", "Zn", "O", "Zn", "O", "Zn", "O", "Zn", "O", "Zn", "O", "Zn", "O", "Zn", "O", "Zn", "O", "Zn", "O", "Zn", "O", "Zn", "O", "Zn", "O", "Zn", "O", "Zn", "O", "Zn", "O", "Zn", "O", "Zn", "O", "Zn", "O", "Zn", "O", "Zn", "O", "Zn", "O", "Zn", "O", "Zn", "O", "Zn", "O", "Zn", "Zn", "Zn", "O", "O", "O", "O", "Zn", "O", "Zn", "Zn", "O", "Zn", "O", "Zn", "O", "O", "Zn", "Zn", "Zn", "O", "O", "Zn", "Nb", "O", "O", "O", "O", "Nb", "Nb", "Os", "Os", "Nb", "Nb", "Nb", "Nb", "Nb", "Nb", "Nb", "Os", "Os", "Nb", "Nb", "Nb", "Nb", "Os", "Os", "Nb", "Nb", "Nb", "Nb", "Nb", "Nb", "Nb", "Nb", "Os", "Os", "Nb", "Nb"], "cartesian_positions_angstrom": [[-7.961, 0.062, -15.763], [-3.036, 0.046, -15.733], [-5.448, 3.953, -14.792], [-5.518, 1.343, -14.781], [-7.86, 2.703, -14.515], [-3.145, 2.636, -14.332], [-0.617, 1.331, -14.272], [-0.631, 3.96, -14.308], [-3.297, 0.105, -13.12], [-7.564, 0.015, -13.139], [-5.554, -0.045, -13.075], [-1.371, 0.014, -12.569], [-4.453, 2.497, -12.068], [-1.742, 2.751, -12.121], [-8.708, 2.686, -12.103], [-8.597, 0.704, -11.73], [-4.839, 3.355, -10.351], [-1.568, 5.222, -10.323], [-4.697, 5.369, -10.468], [-1.638, 3.243, -10.26], [-8.164, 3.24, -10.268], [-8.097, 5.191, -9.994], [-3.133, 0.667, -9.321], [-6.457, 2.638, -9.451], [-6.365, 0.65, -9.418], [-3.281, 2.638, -9.313], [-0.036, 2.587, -9.274], [-0.064, 0.62, -9.238], [-3.221, 5.244, -7.468], [-6.473, 3.25, -7.552], [-3.244, 3.264, -7.462], [-6.42, 5.236, -7.519], [-0.006, 3.242, -7.433], [-0.019, 5.216, -7.374], [-8.052, 0.63, -6.567], [-4.846, 0.648, -6.543], [-1.63, 0.644, -6.489], [-4.878, 2.628, -6.551], [-8.063, 2.616, -6.556], [-1.638, 2.614, -6.516], [-4.858, 0.01, -4.672], [-4.862, 3.254, -4.683], [-1.623, -0.001, -4.636], [-1.621, 3.252, -4.658], [-8.091, 0.009, -4.679], [-8.094, 3.25, -4.688], [-6.478, 2.62, -3.74], [-6.478, 0.64, -3.74], [-3.239, 2.62, -3.74], [-3.239, 0.64, -3.74], [0.0, 2.62, -3.74], [0.0, 0.64, -3.74], [-3.239, 0.008, -1.87], [-3.239, 3.253, -1.87], [0.0, 0.008, -1.87], [0.0, 3.253, -1.87], [-6.478, 0.008, -1.87], [-6.478, 3.253, -1.87], [-4.858, 2.62, -0.935], [-4.858, 0.64, -0.935], [-1.619, 2.62, -0.935], [-1.619, 0.64, -0.935], [-8.097, 2.62, -0.935], [-8.097, 0.64, -0.935], [-1.619, 0.008, 0.935], [-1.619, 3.253, 0.935], [-8.097, 0.008, 0.935], [-8.097, 3.253, 0.935], [-4.858, 0.008, 0.935], [-4.858, 3.253, 0.935], [-3.239, 2.62, 1.87], [-3.239, 0.64, 1.87], [0.0, 2.62, 1.87], [0.0, 0.64, 1.87], [-6.478, 2.62, 1.87], [-6.478, 0.64, 1.87], [0.0, 0.008, 3.74], [0.0, 3.253, 3.74], [-6.478, 0.008, 3.74], [-6.478, 3.253, 3.74], [-3.239, 0.008, 3.74], [-3.239, 3.253, 3.74], [-1.617, 2.618, 4.694], [-1.606, 0.63, 4.704], [-8.109, 2.615, 4.674], [-8.109, 0.635, 4.676], [-4.85, 2.623, 4.65], [-4.857, 0.657, 4.607], [-4.824, 5.238, 6.448], [-8.178, 5.224, 6.55], [-1.561, 5.231, 6.599], [-4.811, 3.262, 6.507], [-8.18, 3.242, 6.552], [-1.596, 3.247, 6.57], [-6.496, 0.665, 7.281], [-6.481, 2.641, 7.323], [-3.227, 0.644, 7.381], [-3.209, 2.618, 7.505], [-0.044, 2.606, 7.588], [-9.695, 0.613, 7.666], [-6.119, 0.086, 9.095], [-6.402, 3.329, 9.176], [-3.616, 5.225, 9.241], [-3.291, 3.248, 9.401], [-0.081, 3.221, 9.489], [-9.662, 5.225, 9.577], [-4.896, 2.215, 9.908], [-8.018, 2.668, 10.054], [-1.936, 0.613, 10.117], [-7.714, 0.727, 10.271], [-1.752, 2.642, 10.606], [-6.513, 0.143, 11.863], [-7.695, 3.664, 11.762], [-0.073, 5.311, 11.769], [-4.333, 5.005, 11.902], [-5.397, 2.105, 11.924], [-2.053, 5.279, 12.033], [-9.186, 3.897, 13.245], [-6.822, 2.607, 13.363], [-1.94, 2.607, 13.358], [-4.328, 3.816, 13.543], [-9.275, 1.239, 13.395], [-4.341, 1.194, 13.539], [-6.793, 5.208, 14.617], [-1.942, 5.174, 14.733], [-0.728, 2.595, 15.92], [-5.596, 2.561, 16.037], [-9.216, 5.186, 15.923], [-4.38, 5.161, 16.082], [-3.166, 2.56, 16.084], [-8.016, 2.582, 15.922], [-1.944, 5.183, 17.314], [-6.802, 5.179, 17.286], [-1.952, 2.568, 18.61], [-6.804, 2.557, 18.612], [-9.232, 1.262, 18.52], [-4.384, 1.251, 18.708], [-9.231, 3.883, 18.523], [-4.388, 3.868, 18.707], [-1.964, 5.192, 19.937], [-6.792, 5.164, 19.942], [-0.737, 2.568, 21.119], [-5.586, 2.555, 21.431], [-9.236, 5.178, 21.089], [-4.379, 5.183, 21.374], [-3.17, 2.584, 21.344], [-7.992, 2.554, 21.106]]}}], "notes_on_the_results": {"notes": ["in cell 1 one or more of the contact's atoms have at least four O neighbours, as in their oxide, which the mixed layer's thickness can miss; the barrier is that of this reacted interface", "at electron barriers under 0.37 eV the Fermi level is inside r²SCAN's own conduction band, whose electrons may hold the barrier up", "the search could add or remove atoms at the chemical potentials given, as if from a reservoir, and the interface energy includes what that gained; had the two crystals been their only source, with pure elements left over, the same cells would give 1.07 J/m², or less if those elements reacted in turn"]}, "run_times": ["structure search with the learned potential PET-MAD (147 atoms): 525 s on 16 vCPUs (Intel Xeon).", "r²SCAN relaxation in our DFT code (147 atoms): 670 s on 16 vCPUs (Intel Xeon).", "r²SCAN single point in our DFT code (147 atoms): 839 s on 16 vCPUs (AMD EPYC)."]}